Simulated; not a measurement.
{"formula": "Zr6InAl", "space_group": "P4/mmm", "property": "Bader charges", "method": {"name": "r²SCAN, with Bader's analysis of the density", "program": "our DFT code", "known_error": "In our tests on over 100 crystals, our DFT code's and VASP's mean charges of an element differed by 0.01 e in the median, and by about 0.3 e at most, in perchlorates, where our DFT code's match a calculation with all the electrons."}, "notes": ["Sites are numbered by element in the order of the structure's list, and are given only where an element's atoms differ by 0.05 e or more.", "A Bader charge is not an oxidation state: in a salt it's usually smaller, and in an alloy it also counts how the atoms share the space.", "Our own script averages the atoms' charges, and gives any maximum of the density on a bond between two like atoms of a non-metal or metalloid to those atoms.", "Electrons between the atoms, as in an electride, count as an atom's unless the density has a maximum there."], "structure": {"cell": {"a": 4.421, "c": 8.847}, "sites": [["Zr", "1a", 0, 0, 0], ["Zr", "1b", 0, 0, 0.5], ["Zr", "4i", 0, 0.5, 0.2565], ["In", "1c", 0.5, 0.5, 0], ["Al", "1d", 0.5, 0.5, 0.5]], "relaxed_in": "r²SCAN", "starting_structure": "a calculated one from the Alexandria database"}, "values": {"mean_charges_e": {"Zr": 0.46, "In": -1.48, "Al": -1.27}, "charges_of_unlike_sites_e": {"Zr1": 0.54, "Zr2": 0.39, "Zr3": 0.45}, "mean_basin_volumes_Å3": {"Zr": 20.0, "In": 28.4, "Al": 24.6}}, "ground_state": {"method": "r²SCAN", "program": "our DFT code", "energy_above_hull_meV_per_atom": 0, "magnetic_order": "none"}, "run_times": {"this_property": ["Our DFT code, r²SCAN single point with Bader charges (8 atoms, 512 k-points): 20 s on 4 vCPUs (AMD EPYC)."]}}